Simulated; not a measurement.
{"formula": "CuPtAsO6", "space_group": "C2/c", "property": "magnetic ground state among collinear orders", "method": {"name": "r²SCAN+U (U = 3 eV on Cu)", "program": "dft", "known_error": "It can choose the wrong order, or give one to a crystal that really has none, and on three antiferromagnets of divalent Cu in our tests, r²SCAN with a U made the strongest coupling 1.3 to 1.9 times the measured one. Its competing phases and elements may have used one too. Put on one zero, their energies agreed within 0.13 meV per atom in nine of ten, but about one magnetic run in fifty ended in another state."}, "notes": ["The moments are spins alone, and a site's is that within a sphere whose radius is about 0.4 of its atom's shortest bond.", "A label such as O2 counts that element's sites, in the structure's order.", "The values with spin–orbit coupling rest on a further run, with no atom moved and the spins started along c. All the others leave it out.", "With a U, an order of the d orbitals can distort a crystal far more than it really does."], "caution": "Some of these results are doubtful; see the notes after them.", "structure": {"cell": {"a": 4.908, "b": 8.781, "c": 8.705, "beta": 92.13}, "sites": [["Cu", "4a", 0, 0, 0], ["Pt", "4e", 0, 0.3133, 0.25], ["As", "4e", 0, 0.6425, 0.25], ["O", "8f", 0.1535, 0.4907, 0.3674], ["O", "8f", 0.1657, 0.2045, 0.8635], ["O", "8f", 0.1934, 0.1519, 0.3685]], "relaxed_in": "r²SCAN+U (U = 3 eV on Cu)", "starting_structure": "a calculated one from the Alexandria database"}, "values": {"magnetic_order": "ferromagnetic", "kind_of_order_is_decided_in_this_method": true, "net_moment_μB_per_formula_unit": 2.0, "magnetisation_T": 0.25, "site_moments_μB": {"Cu": 0.77, "Pt": 0.21, "O2": 0.23, "O3": 0.1, "O1": 0.12}, "spin_polarisation_at_fermi_level_percent": -97, "whole_band_gap_of_the_insulating_spin_eV": 2.81, "with_spin_orbit": {"sizes_of_spin_moments_μB": {"Cu": 0.77, "Pt": 0.19, "O": {"from": 0.09, "to": 0.22}}, "net_spin_moment_μB_per_formula_unit": 1.91}, "without_it_on_the_same_k_points": {"sizes_of_spin_moments_μB": {"Cu": 0.77, "Pt": 0.21, "O": {"from": 0.1, "to": 0.23}}, "net_spin_moment_μB_per_formula_unit": 2.0}, "list_of_orders": [{"order": "parallel spins", "energy_meV_per_magnetic_atom": 0}, {"order": "spins opposed in half of the Cu–Cu pairs at 4.35 Å and none at 5.03 Å", "energy_meV_per_magnetic_atom": 12.9}, {"order": "spins opposed in all of the Cu–Cu pairs at 4.35 Å and all at 5.03 Å", "energy_meV_per_magnetic_atom": 15.0}, {"order": "spins opposed in half of the Cu–Cu pairs at 4.35 Å and half at 5.03 Å", "energy_meV_per_magnetic_atom": 16.0}]}, "ground_state": {"method": "r²SCAN+U", "program": "dft", "energy_above_hull_meV_per_atom": 72}, "notes_on_the_results": {"notes": ["By their coarse meshes of k-points, the list's energies can be several meV off.", "The polarisation is averaged over about 0.1 eV, and is negative since it favours the minority spin.", "The crystal's relaxation began in space group P-31c with 18 atoms in the primitive cell, and didn't keep that symmetry.", "This is the lowest state found from 12 collinear starts. The list's distances and energies, per Cu, are from rougher runs with fewer k-points, on the structure relaxed from parallel spins. With the two compared states relaxed and with the full k-points, the best other state lies 10.3 meV per Cu higher. The list leaves out further states, from +18.8 up.", "By our own fit to the orders' energies, the couplings compete. So a non-collinear order, which this search leaves out, may be lower.", "The electrons with a U may settle in several states, and this is the lowest that a search found in this cell. The orbitals with a U have less symmetry than the starting structure, and the atoms were free to follow. A run that starts from free atoms' orbitals, with high parallel spins, ends instead in another metallic state. That lies 12 meV per atom above the lowest state that a search of the orbitals finds, with both on a starting guess that a learned potential had relaxed and DFT hadn't.", "It is a half-metal, with its gap in the majority spin.", "The crystal comes out as a metal with its U, which suits insulators: a U favours moments, and an order of charges or orbitals that would open a gap can be missed.", "Spin–orbit coupling takes the ground state's density of states at the Fermi level from 0.29 to 0.38 per eV per atom."]}}